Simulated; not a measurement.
{"formula": "CsSb2F7", "space_group": "C2/c", "property": "effective masses", "method": {"name": "r²SCAN without spin–orbit coupling or phonons, as the bare bands' conductivity masses, averaged over each edge's carriers at 300 K", "program": "The DFT code and BoltzTraP2 26.3.1", "known_error": "We have no test on bands as narrow as its holes', whose masses depend strongly on the functional, and whose real carriers often hop as small polarons, while in our tests the electrons' masses of 12 semiconductors were 8% off HSE06's."}, "notes": ["A carrier's mass is the harmonic mean over directions.", "The distance to the next band is the least at one k-point, among the states within 0.1 eV of the edge.", "Spin–orbit coupling on its heavy atoms can change the masses markedly.", "Coordinates of k are in the reciprocal axes of the conventional cell.", "The remaining notes are on the crystal's structure and ground state.", "The gap of a halide in r²SCAN is typically 25 to 35% too narrow, by our tests."], "structure": {"cell": {"a": 19.306, "b": 6.877, "c": 5.516, "beta": 90.44}, "sites": [["Cs", "4c", 0.25, 0.25, 0], ["Sb", "8f", 0.0814, 0.2324, 0.5332], ["F", "4e", 0, 0.9203, 0.25], ["F", "8f", 0.0814, 0.3799, 0.8369], ["F", "8f", 0.1316, 0.0198, 0.6961], ["F", "8f", 0.1777, 0.3317, 0.4955]], "relaxed_in": "r²SCAN", "starting_structure": "a measured one from the Crystallography Open Database"}, "values": {"electron_mass_mₑ": 1.7, "electron_masses_by_direction_mₑ": {"along c": 1.2, "along b": 1.3, "along a": 6.8}, "electron_density_of_states_mass_mₑ": 1.8, "effective_density_of_conduction_states_at_300_K_per_cm3": 6.3e+19, "conduction_bottom_at": "Γ", "distance_to_the_next_conduction_band_eV": 0.68, "hole_mass_mₑ": 3.3, "hole_masses_by_direction_mₑ": {"along c": 2.3, "along b": 2.7, "along a": 8.2}, "hole_density_of_states_mass_mₑ": 3.0, "effective_density_of_valence_states_at_300_K_per_cm3": 1.3e+20, "valence_top_at": "zone-boundary point k = (1, 0, 0)", "distance_to_the_next_valence_band_eV": 0.31}, "ground_state": {"method": "r²SCAN", "program": "dft", "energy_above_hull_meV_per_atom": 0, "magnetic_order": "none"}, "run_times": {"this_property": ["r²SCAN single point with band energies, 5 runs (20 atoms, 24 k-points): from 9 s (bands at 50 k-points) to 27 s (bands at 320 k-points) on 16 vCPUs (AMD EPYC), summing to 96 s.", "BoltzTraP2, band interpolation and Boltzmann transport (20 atoms, 5 bands, 281 irreducible k-points): 6 s on 4 vCPUs (Intel Xeon).", "Together these used 26 vCPU-minutes."]}}